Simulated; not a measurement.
{"title": "Selective deposition: the packing of a layer of benzotriazole on bare Mo(110)", "series": [{"series": "Selective deposition: a layer of benzotriazole on each surface", "what_changes": "the surface"}, {"series": "Selective deposition: a layer of each inhibitor on bare Mo(110)", "what_changes": "the inhibitor"}], "layer": "a layer of C₆H₅N₃ from benzotriazole, held by N–Mo and C–Mo bonds", "equation": "benzotriazole → C₆H₅N₃*", "notation": "A star marks what is bound to the surface.", "method": {"slab": "The slab was cut from the bulk crystal, with 4 atomic layers. The lowest 2 are held at the bulk's places. Its pattern was then repeated in a wider cell. For this record DFT relaxed all but the 44 held atoms of the slab's 88 (Mo₈₈), in a periodic cell of 12.96 by 13.34 Å at 117° (1.54 nm²) that is 27.5 Å high.", "dft": "Plane-wave PAW DFT, with a cutoff of 510 eV (around which the plane waves fade out), a 2×2 mesh of k-points shifted from Γ by 0.5 and 0.5 of a step, Gaussian smearing of 0.2 eV and a dipole correction. Each gas is one molecule in a box, at the same cutoff. Structures were converged on r²SCAN+rVV10's own forces, nearly always to 0.04 eV/Å, and to 0.1 unless a doubt says otherwise, by our optimiser, in which a learned potential only chooses the next point. Each energy is then a single point with a search for lower electronic states, magnetic ones included. The values in optB88-vdW, rev-vdW-DF2 and RPBE are such single points on r²SCAN+rVV10's structures, and not those methods' own minima or saddles. RPBE has no dispersion term, so can put a state that dispersion binds, as it does a large adsorbed molecule, far too high.", "form": "Its form is the product of a first reaction on the clean face: scission of its N–N bond. Our rule on r²SCAN+rVV10's rates picked it as the likeliest to last, of the forms that were calculated.", "search": "Molecules were added one at a time, from 405 starts in all, which the potential PET-MAD (PET-MAD-S 1.6, learned from r²SCAN without spin), with D3(BJ) added, relaxed and ranked. The molecules could change their sites, and evenly spaced starts were tried too. The best were also annealed from 450 K with a second learned potential. At each listed coverage DFT took a few steps from the best few of each search, and relaxed the lowest. A lower packing may exist."}, "known_errors": ["This method's transition states missed our check against measurements: r²SCAN+rVV10 put 18 of 19, mostly of small molecules on silicon and metals, lower against the gas than experiments do, and was off by 0.38 eV on average (76% of their mean size, or 3.7 decades in a rate at 250 °C), and rev-vdW-DF2 by 0.30 eV (59%). A second check judged r²SCAN+rVV10's mean errors by pass marks that we fixed beforehand. Its measurements are mostly of small molecules, and its desorptions mostly of weakly bound ones, near 200 K. The 55 free-energy barriers to desorption from metals were 22% off, mostly too high, which passes, but is no better than guessing one value for all (rev-vdW-DF2 was 30% off, mostly too low, and misses). Without Au and Ag r²SCAN+rVV10's error is 32%, which would miss. The 31 on bare oxides and graphite were 18% off, which passes (rev-vdW-DF2 was 29% off, and misses). The 20 prefactors of desorption were 1.5 decades off, mostly too high, which only just passes, but is no better than guessing one value for all. The 16 free-energy barriers to a first reaction on metals were 26% off, mostly too low, which misses (rev-vdW-DF2 was 26% off, mostly too low, and misses). The 14 free-energy barriers to a layer's decomposition on metals were 51% off, mostly too high, which misses, and is no better than guessing one value for all (rev-vdW-DF2 was 50% off, and misses). The worst was four times too high, in a perfect layer that left its fragments no free site, and 3 more layers gave no value. The 10 chances that a precursor reacts at a collision were 4.2 decades off, too high in 8, which misses, and is no better than guessing one value for all (rev-vdW-DF2 was 4.0 decades off, too high in 8, and misses). About half of those references are our estimates from the dose that saturates a face, whereas the calculation is for its best site. The 12 chances that H₂ or CH₄ reacts at a collision with a metal were 1.6 decades off, too high in 12, which passes (rev-vdW-DF2 was 1.0 decades off, too high in 10, and passes). The 43 full layers' densities were 27% off, which misses. On metals the outcome was right for 42 of 43 molecules that react on heating, and 18 of 27 that leave whole, which misses. Another 5 of its slowest cases hadn't ended. No rate was checked for a precursor of Mo, Ru or Hf, on a native oxide, or for any precursor on a layer.", "Of 30 random early layers that were searched again, twice as hard and from another seed, 28 (nine on conductors) were compared in r²SCAN+rVV10, as the other two had since been given another form. The full layer's count changed in 10 (36%), by one molecule in seven and by two in three, so its density is rough. At the same coverage the mean energy of adding moved by 0.05 eV on average (4% of its mean size), either way. The first molecule's moved by over 0.1 eV in five, and by 0.69 eV (32%) at most.", "Every molecule takes one form, that of the first on the clean face, and counts only if it lies about as close to the face as that. Later reactions, such as further bonds to the face or cross-links, are left out, as are the barriers to adding each molecule. The cell holds a whole number of molecules, so the density comes in steps of 0.65 per nm². A real layer has disorder and gaps that so small a cell can't show.", "Energies are electronic ones, extrapolated to no smearing, with no zero-point, thermal or entropy terms and no spin–orbit coupling. They hold for this slab and coverage, and the slab's size wasn't varied for this case.", "These are calculated steps on ideal slabs, and no forecast of whether or where a film grows, even where the methods agree. A rule that we built on such steps called 22 of 50 published cases of selective deposition rightly (44%), where always saying “no selectivity” gets 25."], "doubts": ["Some of these results are doubtful; see the notes after them."], "coverages": {"about": "An energy of adding is the equation's, for each molecule that was added since the row before, and is negative where that is favourable. Heights are those of each molecule's top atom above the clean face's four highest heavy atoms. The hidden share and the widest opening (a circle's diameter) are of the molecules' van der Waals spheres, seen from straight above. The spacing is the mean distance to the nearest molecule's foot. Charges are Bader's, for each molecule's largest fragment. All but the energies are r²SCAN+rVV10's.", "in_order": [{"molecules": 0, "per_nm2": 0.0, "dipole_e_Å": 0.1, "work_function_eV": 4.76}, {"molecules": 1, "per_nm2": 0.7, "energy_of_adding_eV": {"r²SCAN+rVV10": -6.18, "rev-vdW-DF2": -5.77, "optB88-vdW": -5.56, "RPBE": -3.33}, "bonds_to_the_face": {"C–Mo": {"for_each_molecule": 9.0, "mean_Å": 2.46}, "N–Mo": {"for_each_molecule": 6.0, "mean_Å": 2.13}}, "heights_Å": [2.9], "spacing_Å": 13.0, "hidden_share": 0.29, "widest_opening_Å": 7.6, "charge_e": -2.49, "dipole_e_Å": 0.52, "work_function_eV": 4.26}, {"molecules": 2, "per_nm2": 1.3, "bonds_to_the_face": {"C–Mo": {"for_each_molecule": 9.0, "mean_Å": 2.46}, "N–Mo": {"for_each_molecule": 6.0, "mean_Å": 2.14}}, "heights_Å": [2.8, 2.8], "spacing_Å": 7.0, "hidden_share": 0.57, "widest_opening_Å": 7.2, "charge_e": -2.52, "dipole_e_Å": 0.82, "work_function_eV": 3.88}, {"molecules": 3, "per_nm2": 2.0, "is": "the full layer", "bonds_to_the_face": {"C–Mo": {"for_each_molecule": 8.0, "mean_Å": 2.45}, "N–Mo": {"for_each_molecule": 6.3, "mean_Å": 2.16}}, "heights_Å": [2.8, 2.8, 2.8], "spacing_Å": 7.0, "hidden_share": 0.85, "widest_opening_Å": 1.9, "charge_e": -2.57, "dipole_e_Å": 1.11, "work_function_eV": 3.53}, {"molecules": 4, "per_nm2": 2.6, "is": "one more than the full layer", "bonds_to_the_face": {"C–Mo": {"for_each_molecule": 6.2, "mean_Å": 2.45}, "N–Mo": {"for_each_molecule": 6.0, "mean_Å": 2.17}}, "heights_Å": [2.8, 2.8, 3.0, 6.9], "spacing_Å": 5.0, "hidden_share": 0.93, "widest_opening_Å": 1.5, "charge_e": -2.21, "dipole_e_Å": 1.03, "work_function_eV": 3.62}]}, "full_layer": {"criterion": "By our own criterion the layer is full once further molecules would each gain over 2.2 eV less than the first, on average. That includes 0.2 eV, as its first molecule lies deeper than in the separate calculation on the clean face. The rest is, roughly and within bounds of our own, how much more weakly a molecule could bind and still be taken up and stay at 200 °C.", "molecules": 3, "per_nm2": 2.0, "count_by_each_method_among_the_listed_coverages": {"r²SCAN+rVV10": 3, "rev-vdW-DF2": 3, "optB88-vdW": 3, "RPBE": 3}}, "values": [{"quantity": "the energy of adding the first molecule", "eV": {"r²SCAN+rVV10": -6.18, "rev-vdW-DF2": -5.77, "optB88-vdW": -5.56, "RPBE": -3.33}, "agreement": "The slab's 3 methods with dispersion agree on the sign, and span 0.62 eV, or 10% of r²SCAN+rVV10's value. RPBE, without dispersion, has the same sign as r²SCAN+rVV10."}, {"quantity": "the mean energy of adding a molecule, up to the full layer", "eV": {"r²SCAN+rVV10": -6.03, "rev-vdW-DF2": -5.57, "optB88-vdW": -5.38, "RPBE": -3.01}, "agreement": "The slab's 3 methods with dispersion agree on the sign, and span 0.65 eV, or 11% of r²SCAN+rVV10's value. RPBE, without dispersion, has the same sign as r²SCAN+rVV10."}], "notes": ["On a 3×3 mesh of k-points, r²SCAN+rVV10 moves the first molecule's energy by -0.04 eV (1%).", "On a 3×3 mesh of k-points, r²SCAN+rVV10 moves the full layer's mean energy by +0.01 eV (0%)."], "structure": {"about": "The full layer as r²SCAN+rVV10 relaxed it, in Å, without the hydrogens on carbon. The vacuum lies along +z.", "cell_in_the_plane": [[12.96, 0.0], [-6.1, 11.86]], "molecules": ["C 5.11 8.77 15.02; C 6.52 8.59 14.88; C 7.02 7.25 14.57; C 6.17 6.08 14.60; N 6.76 4.78 14.37; N 4.08 4.23 13.92; N 3.75 5.35 14.69; C 4.74 6.33 14.70; C 4.22 7.68 14.92; H 6.74 4.20 15.21", "C -1.98 12.60 15.01; C -0.57 12.38 14.89; C -0.10 11.03 14.57; C -0.98 9.88 14.62; N -0.40 8.58 14.37; N -3.04 8.08 13.92; N -3.40 9.19 14.68; C -2.40 10.16 14.69; C -2.90 11.52 14.91; H -0.40 8.00 15.21", "C 5.25 16.33 14.93; C 6.57 15.73 14.86; C 6.72 14.30 14.88; C 5.56 13.46 14.61; N 5.72 12.06 14.38; N 2.94 12.07 13.92; N 3.04 13.41 14.30; C 4.24 14.03 14.69; C 4.11 15.49 14.74; H 5.84 11.51 15.23"], "atoms_of_the_face_that_they_are_bonded_to": "Mo 6.11 6.53 12.45; Mo 4.38 11.26 12.76; Mo 3.84 8.59 12.69; Mo 3.37 5.89 12.68; Mo 7.91 1.71 12.60; Mo 1.61 10.91 12.71; Mo 1.10 8.14 12.71; Mo 5.68 3.78 12.74; Mo 5.38 1.12 12.71; Mo -1.03 10.32 12.47; Mo -1.49 7.56 12.76; Mo -1.93 4.84 12.69; Mo 2.95 3.15 12.61; Mo 2.73 0.48 12.72; Mo -3.79 9.68 12.65; Mo 8.74 7.02 12.64; Mo 8.27 4.42 12.68; Mo 0.37 2.71 12.71; Mo 0.08 0.02 12.63; Mo 6.52 9.15 12.69; Mo 10.59 2.22 12.53"}, "notes_on_the_results": {"doubts": ["Its first molecule's energy is -6.18 eV in r²SCAN+rVV10, where the separate calculation of its reactions on the clean face gave -4.96, at another site or in another pose or cell."]}, "run_times": ["search for a layer's packing with the learned potential PET-MAD and D3(BJ), 8 runs (102 to 200 atoms): 324 to 1,152 s each on 32 vCPUs (AMD EPYC, Intel Xeon).", "r²SCAN+rVV10 relaxation, with the learned potential PET-MAD choosing the steps, 5 runs (88 to 172 atoms): 139 to 306 s each on 16 vCPUs (AMD EPYC).", "r²SCAN+rVV10 single point, with a search for lower electronic states, 10 runs (88 to 186 atoms): 1,319 to 1,857 s each on 16 vCPUs (AMD EPYC, Intel Xeon).", "anneals by molecular dynamics, and relaxations with a learned potential, and not DFT, 7 runs (102 to 186 atoms): 45 to 142 s each on one shared H100.", "r²SCAN+rVV10 start of a relaxation, with the learned potential PET-MAD choosing the steps, 35 runs (102 to 186 atoms): 203 to 838 s each on 16 vCPUs (AMD EPYC, Intel Xeon).", "r²SCAN+rVV10 relaxation of a molecule in the DFT code, with the learned potential PET-MAD choosing the steps (14 atoms): 47 s on 8 vCPUs (AMD EPYC).", "r²SCAN+rVV10 single point of a molecule in the DFT code, with a search for lower electronic states (14 atoms): 88 s on 8 vCPUs (Intel Xeon).", "search for a layer's weakest molecule with the learned potential PET-MAD and D3(BJ) (130 atoms): 35 s on 16 vCPUs (Intel Xeon).", "rev-vdW-DF2 single point, with a search for lower electronic states, 5 runs (88 to 144 atoms): 537 to 813 s each on 16 vCPUs (AMD EPYC, Intel Xeon).", "optB88-vdW single point, with a search for lower electronic states, 5 runs (88 to 144 atoms): 552 to 793 s each on 16 vCPUs (AMD EPYC, Intel Xeon).", "RPBE single point, with a search for lower electronic states, 5 runs (88 to 144 atoms): 549 to 742 s each on 16 vCPUs (AMD EPYC, Intel Xeon).", "rev-vdW-DF2 single point of a molecule in the DFT code, with a search for lower electronic states (14 atoms): 21 s on 8 vCPUs (AMD EPYC).", "optB88-vdW single point of a molecule in the DFT code, with a search for lower electronic states (14 atoms): 37 s on 8 vCPUs (Intel Xeon).", "RPBE single point of a molecule in the DFT code, with a search for lower electronic states (14 atoms): 14 s on 8 vCPUs (AMD EPYC).", "r²SCAN+rVV10 single point, with a search for lower electronic states, 3 runs (88 to 130 atoms): 776 to 961 s each on 32 vCPUs (AMD EPYC, Intel Xeon)."]}